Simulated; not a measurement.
{"formula": "Fr4Mn3F10", "space_group": "I4/mmm", "property": "relaxed structure and formation energy", "method": {"name": "r²SCAN+U (U = 1.7 eV on Mn)", "program": "dft", "known_error": "On oxides and halides with a U in our tests, it missed measured formation enthalpies by 0.03 eV per atom and volumes by 1% on average."}, "notes": ["DFT took every step of the relaxation. No distortion of lower symmetry was looked for, except any that an order of spins or orbitals brings, so the crystal may be unstable against one.", "The values with spin–orbit coupling rest on a further run, with no atom moved and the spins started along c. All the others leave it out.", "The hull is built from a list of measured and predicted phases of these elements, in the same method. Most of those were relaxed by a learned potential and then loosely by DFT, which in a few left the potential's cell as it was.", "The energies of the metals with a U, and of O₂, F₂ and Cl₂, each have a shift that is fitted to measured formation enthalpies.", "In our tests on fluorides of Cr and Co, the method favoured the metal's higher valence by about 0.2 eV per metal atom, which bears on the energy above the hull.", "A label such as Fr1 counts that element's sites, in the structure's order.", "The formation energy is relative to bcc Fr (a calculated form, as the solid has never been made), Mn's fitted energy and F₂'s fitted energy.", "Our list of phases has no other structure of this formula, so none was compared.", "Nearly all the compounds of Fr from which the hull is built are copies of like elements' compounds, so a missing competing phase is likelier than usual.", "Francium has no stable isotope, so this crystal is radioactive.", "Its gap is called direct or indirect in the zone of the magnetic cell, which is twice as large as the crystal's primitive cell and folds its bands.", "In our tests on five chlorides and bromides, the gap in r²SCAN with a U was up to 1.5 eV too narrow. We have tested no fluoride, whose gap may be several eV too narrow.", "r²SCAN+U can choose the wrong magnetic order, or give one to a crystal that really has none."], "values": {"formation_energy_eV_per_atom": -2.952, "energy_above_hull_meV_per_atom": 10, "band_gap_eV": 4.23, "gap_is_direct": false, "least_direct_gap_eV": 4.34, "density_g_per_cm3": 6.59, "volume_Å3_per_atom": 18.47, "magnetic_order": "antiferromagnetic", "kind_of_order_is_decided_in_this_method": true, "net_moment_μB_per_formula_unit": 0.0, "formation_energy_with_spin_orbit_eV_per_atom": -2.953, "band_gap_with_spin_orbit_eV": 4.24, "dimensions_of_bonding": 3, "is_polar": false, "nearest_neighbours_Å": {"Mn–F": 2.08, "Fr–F": 3.1}, "neighbours": {"Fr1": "9 F (4 at 3.11, 4 at 3.13 and 1 at 3.24 Å)", "Fr2": "12 F (4 at 3.10, 4 at 3.11 and 4 at 3.12 Å) [FrF₁₂ cuboctahedron]", "Mn1 and Mn2": "6 F at 2.08 to 2.19 Å [MnF₆ octahedron]", "F1, F2 and F4": "2 Mn at 2.18 to 2.19 Å (178 to 180° apart) and 4 Fr at 3.10 to 3.13 Å", "F3": "1 Mn at 2.08 Å and 5 Fr (4 at 3.11 and 1 at 3.24 Å)"}, "shortest_distances_of_other_pairs_Å": {"Fr–Mn": 3.78}, "lowest_mixture_of_other_formulas": [{"formula": "FrMnF3", "space_group": "P6_3/mmc", "share_of_atoms": 0.588, "formation_energy_eV_per_atom": -2.973, "structure_is_by_analogy": true}, {"formula": "Fr2MnF4", "space_group": "I4/mmm", "share_of_atoms": 0.412, "formation_energy_eV_per_atom": -2.945, "structure_is_by_analogy": true}], "energy_above_that_mixture_meV_per_atom": 10}, "structure": {"cell": {"a": 4.384, "c": 32.681}, "sites": [["Fr", "4e", 0, 0, 0.2966], ["Fr", "4e", 0, 0, 0.4326], ["Mn", "2a", 0, 0, 0], ["Mn", "4e", 0, 0, 0.1337], ["F", "4c", 0, 0.5, 0], ["F", "4e", 0, 0, 0.0667], ["F", "4e", 0, 0, 0.1974], ["F", "8g", 0, 0.5, 0.1351]], "relaxed_in": "r²SCAN+U (U = 1.7 eV on Mn)", "before_relaxation": {"source": "a guess, made by putting other elements into another crystal's structure, with its cell estimated from like compounds, by learned potentials and a fit to DFT's volumes", "space_group": "I4/mmm", "cell": {"a": 4.395, "c": 32.521}, "sites": [["Fr", "4e", 0, 0, 0.2962], ["Fr", "4e", 0, 0, 0.4322], ["Mn", "2a", 0, 0, 0], ["Mn", "4e", 0, 0, 0.1353], ["F", "4c", 0, 0.5, 0], ["F", "4e", 0, 0, 0.0674], ["F", "4e", 0, 0, 0.2006], ["F", "8g", 0, 0.5, 0.1359]]}}, "notes_on_the_results": {"notes": ["Through its 6 F, Mn1 shares corners with 6 Mn (Mn–F–Mn 180°). Through its 6 F, Mn2 shares corners with 5 Mn (Mn–F–Mn 178 to 180°). That count leaves out Fr.", "The relaxed crystal is itself among the listed phases, one built by analogy with a form of Cs₄Mn₃F₁₀.", "Occupations of the d shells' natural orbitals, out of 1 for each spin, with U = 1.7 eV on Mn: Mn1, majority 1.00 × 3, 0.99 × 2 and minority 0.07 × 2, 0.02 × 3; Mn2, majority 1.00 × 3, 0.99 × 2 and minority 0.07, 0.06, 0.02 × 3."]}, "run_times": {"relaxation_and_ground_state": ["r²SCAN+U single point, 6 runs (17 atoms, spin-polarised): from 22 s (64 k-points, light settings) to 2.0 min (49 k-points) on 4 vCPUs, summing to 7.4 min.", "r²SCAN+U single point, 8 runs (spin-polarised): from 20 s (34 atoms, 32 k-points, light settings) to 1.7 min (34 atoms, 72 k-points) on 16 vCPUs (Intel Xeon), summing to 5.4 min.", "r²SCAN+U relaxation (17 atoms, 49 k-points, spin-polarised, 6 steps): 39 s on 16 vCPUs (AMD EPYC).", "r²SCAN+U single point with band energies, 3 runs (34 atoms, spin-polarised): from 64 s (24 k-points, bands at 11 k-points) to 1.9 min (72 k-points, bands at 37 k-points) on 16 vCPUs (Intel Xeon), summing to 4.4 min.", "r²SCAN+U+SOC single point with band energies (34 atoms, 24 k-points, bands at 11 k-points): 14 min on 16 vCPUs (Intel Xeon).", "Together these used 6.9 vCPU-hours."]}}